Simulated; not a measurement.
{"material": "an amorphous solid of 71.0% B₂O₃, 20.0% BaO, 9.0% Al₂O₃ by moles", "nominal_atomic_percent": {"Al": 4.09, "B": 32.27, "Ba": 4.55, "O": 59.09}, "how_its_cells_were_made": "The learned potential PET-MAD-S 1.6 cooled 6 melts of about 99 atoms (starting temperature 2700 to 3200 K) at 73 to 88 K/ps, with its pressure corrected to DFT's, to 45% of their starting temperature, and then to 300 K in a few ps. VASP, in r²SCAN+rVV10 without spin, then relaxed each glass's atoms and volume at 0 K. Springs kept the hot anions from pairing. So fast a quench leaves more disorder than a real glass has, and the composition may really crystallise or unmix.", "caution": "Some of these results are doubtful; see the notes after them.", "cell": "Number 1 of 6. One cell's values scatter about the glass's.", "atoms_in_the_cell": {"Al": 4, "B": 32, "Ba": 5, "O": 59}, "structure": {"method": "A learned potential's quench, last relaxed in r²SCAN+rVV10 by our DFT code.", "cubic_cell_side_angstrom": 10.916, "positions_angstrom": {"Al": [[2.09, 2.62, 8.67], [10.23, 8.43, 4.75], [6.29, 8.73, 1.11], [4.83, 9.79, 5.52]], "B": [[4.71, 0.02, 3.07], [10.32, 9.4, 7.46], [2.61, 5.67, 1.38], [8.22, 6.72, 0.35], [0.08, 0.03, 3.75], [7.97, 3.7, 5.34], [9.28, 0.77, 7.68], [9.41, 1.65, 0.71], [3.33, 1.66, 1.95], [2.26, 10.0, 9.6], [9.08, 0.66, 5.13], [5.23, 5.51, 8.32], [0.76, 7.25, 8.0], [5.2, 7.17, 5.19], [7.42, 0.35, 0.2], [0.47, 0.77, 10.21], [3.13, 6.61, 8.17], [1.77, 6.39, 10.09], [4.24, 8.54, 10.54], [3.27, 0.3, 7.67], [6.34, 5.64, 3.74], [6.14, 7.29, 9.72], [4.06, 6.26, 3.31], [0.21, 2.06, 2.57], [2.17, 2.79, 3.88], [6.83, 0.25, 4.28], [0.52, 6.16, 5.83], [8.17, 7.83, 2.69], [6.06, 3.69, 9.61], [8.13, 2.16, 9.62], [2.84, 3.45, 0.29], [1.59, 3.85, 6.05]], "Ba": [[6.01, 1.74, 7.25], [2.14, 9.13, 1.98], [9.81, 4.49, 8.7], [10.02, 5.24, 3.13], [6.76, 2.99, 1.97]], "O": [[4.04, 7.03, 4.42], [1.32, 10.56, 10.39], [7.0, 7.49, 10.83], [2.91, 2.14, 0.76], [0.96, 3.05, 3.2], [5.97, 0.56, 3.2], [2.47, 3.72, 9.97], [3.23, 2.26, 3.19], [9.81, 9.17, 6.23], [0.75, 1.74, 9.32], [8.95, 7.81, 3.78], [7.47, 5.13, 3.24], [2.31, 3.0, 5.2], [6.91, 8.34, 2.66], [2.15, 7.23, 7.51], [5.27, 8.21, 6.01], [5.59, 3.57, 10.82], [3.05, 4.42, 1.26], [9.11, 4.2, 5.54], [8.99, 1.85, 8.45], [3.0, 9.05, 10.31], [1.67, 6.28, 0.57], [7.27, 3.24, 9.08], [4.26, 6.12, 7.57], [7.31, 0.99, 9.91], [8.9, 2.67, 10.73], [4.58, 8.38, 0.93], [8.16, 0.55, 4.11], [3.38, 1.58, 8.13], [8.7, 0.87, 6.41], [6.58, 10.24, 0.45], [8.27, 0.84, 1.18], [0.36, 7.04, 4.81], [6.34, 10.68, 5.41], [9.98, 10.61, 8.11], [0.68, 0.75, 2.72], [1.45, 3.61, 7.36], [0.67, 6.59, 9.36], [2.54, 10.26, 8.32], [6.86, 3.1, 5.19], [6.25, 6.3, 4.95], [0.22, 8.57, 8.15], [8.74, 7.25, 1.54], [5.14, 5.5, 2.97], [0.01, 6.36, 7.08], [6.27, 6.22, 8.93], [5.12, 8.2, 9.54], [10.02, 2.43, 1.91], [3.03, 6.4, 9.56], [1.08, 4.96, 5.41], [2.95, 6.4, 2.49], [0.19, 9.6, 3.74], [3.97, 0.44, 1.95], [8.7, 5.73, 10.63], [10.4, 0.74, 4.76], [10.39, 0.76, 0.2], [5.24, 4.18, 8.51], [4.16, 10.0, 3.87], [4.0, 10.86, 6.58]]}}, "density": {"method": "The volume that VASP's r²SCAN+rVV10 gave after the learned potential's quench.", "known_error": "It was 4% from the measured density (root mean square) in 45 oxide glasses and dense films.", "g_per_cm3": 2.66}, "thermal_conductivity": {"method": "Calculated by the harmonic theory of Allen and Feldman, in r²SCAN+rVV10 without spin, by our plane-wave PAW DFT code. That relaxed the cell's atoms again at its volume, to 0.003 eV/Å, and found its force constants by perturbation theory, at 500 eV and Γ. They were interpolated to 4×4×4 wavevectors, with the long-ranged forces of the Born charges. A mode's diffusivity sums its couplings to the others by the heat flux, and we gave that sum's delta function a Gaussian's standard deviation of 1.9 meV, which is four spacings of the lower half of the modes. The modes have Bose–Einstein statistics, and the structure is frozen at every temperature. Anharmonicity, the long free paths of sound waves, any electrons' heat and a film's interfaces are left out.", "known_error": "It usually reads low, and it failed its check on films. For about 55 bulk oxide glasses at room temperature, it gave a median 0.8 of the measured value, and 0.65 to 1.1 for eight in ten. About a quarter of those were measured as diffusivities, which we multiplied by our own heat capacities. For 19 oxide and nitride films the median was 0.8 too, but that range was 0.5 to 1.6, and it predicted the changes between one laboratory's films no better than assuming none. In–Zn and In–Ga–Zn oxides read 0.45 to 0.75, and no oxide of Hf or Zr could be checked. Other temperatures are nearly unchecked, and the cold values can be much lower still, as Si₃N₄'s was at 100 K.", "at_300_k_w_per_m_k": 0.562, "along_x_y_and_z_at_300_k_w_per_m_k": [0.533, 0.578, 0.575], "by_temperature_w_per_m_k": {"100 K": 0.295, "150 K": 0.384, "200 K": 0.454, "250 K": 0.512, "300 K": 0.562, "400 K": 0.643, "500 K": 0.702, "600 K": 0.746}}, "dielectric_response": {"method": "Perturbation theory in r²SCAN+rVV10 by our DFT code, on a shifted 2×2×2 mesh, with the ions' part from the harmonic modes at Γ. One soft mode can dominate that part in a cell.", "known_error": "These weren't themselves checked against measurements. In 356 oxide cells both constants were a median 2% above those of a method in VASP, whose static constant erred by about 25% against measured oxides. That one was 1.6 to 1.8 times too high for five of nine films with much La or Zr, and only 0.4 to 0.6 of the four highest measured constants, those of Nb₂O₅, SrTa₂O₆, LaLuO₃ and a bismuth borate.", "electronic_dielectric_constant": 2.37, "static_dielectric_constant": 5.88, "mean_born_charges_e": {"Al": 2.72, "B": 2.18, "Ba": 2.62, "O": -1.59}}, "notes_on_the_results": {"caution": ["In this cell, as last relaxed in r²SCAN+rVV10 by our DFT code, boron has only two neighbours within 2 Å at 1 of 32 sites. The learned potential's fast quench often leaves such atoms, which a real glass needn't have. In r²SCAN+rVV10, cells with them typically have a harmonic mode at 1,800 to 2,100 cm⁻¹, which cells without them lack."]}, "run_times": ["r²SCAN+rVV10 relaxation, perturbation theory with a field and Allen–Feldman sums in our DFT code (100 atoms): 370 s on 16 vCPUs (AMD EPYC)."]}